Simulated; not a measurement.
{"formula": "K2ZnSn2Se6", "space_group": "P4/ncc", "property": "relaxed structure and ground state", "method": {"name": "r²SCANh", "program": "dft", "in_general": "The crystal is relaxed with density functional theory in a plane-wave PAW code, using r²SCANh, a hybrid of r²SCAN with a tenth of exact exchange, with spin. DFT starts from a learned potential's guess (PET-MAD or PET-OMat) where that lies near the starting structure, and from the starting structure too where the guess goes far. A few collinear magnetic orders are tried wherever a moment survives, and the relaxation keeps the starting symmetry unless such an order lowers it. All this is at 0 K, for perfectly ordered crystals, without zero-point energy, spin–orbit coupling, a Hubbard U or long-range dispersion forces. Here r²SCAN relaxes each crystal first and searches its magnetic orders. r²SCANh then relaxes it again on a coarser k-mesh, and its energy is corrected to the usual mesh by the change that r²SCAN shows between the two. That leaves an error of about 2 meV per atom in an insulator, and up to 20 in a metal. Where both functionals give a crystal no moments and a gap of over 0.15 eV, and r²SCAN shows that the coarser mesh displaces its structure, that is corrected in the same way."}, "values": {"volume_Å3_per_atom": 30.72, "density_g_per_cm3": 4.2, "formation_energy_eV_per_atom": -0.893, "band_gap_eV": 2.58, "least_direct_gap_eV": 2.63, "magnetic_order": "none"}, "structure": {"origin_choice": 2, "cell": {"a": 8.29, "c": 19.669}, "sites": [["K", "4c", 0.25, 0.25, 0.027], ["K", "4c", 0.25, 0.25, 0.3236], ["Zn", "4b", 0.75, 0.25, 0], ["Sn", "8e", 0.75, 0.25, 0.1614], ["Se", "8f", 0.0878, 0.9122, 0.25], ["Se", "16g", 0.0737, 0.5965, 0.081]], "relaxed_in": "r²SCANh", "starting_structure": "a measured one from the Crystallography Open Database", "before_relaxation": {"space_group": "P4/ncc", "origin_choice": 2, "cell": {"a": 8.151, "c": 19.57}, "sites": [["K", "4c", 0.25, 0.25, 0.0252], ["K", "4c", 0.25, 0.25, 0.3234], ["Zn", "4b", 0.75, 0.25, 0], ["Sn", "8e", 0.75, 0.25, 0.1617], ["Se", "8f", 0.0853, 0.9147, 0.25], ["Se", "16g", 0.0711, 0.5924, 0.0815]]}}, "measured": ["Measured at an unlisted temperature: a = 8.151 Å and c = 19.570 Å (Zhou et al., Dalton Transactions, 2016; COD 7038846). The relaxed volume is 4.0% larger. In the measured cell, the relaxed fractional coordinates put every atom within 0.05 Å of its measured place."], "notes_on_the_results": {"notes": ["Relaxed K₂ZnSn₂Se₆: space group P4/ncc, 44 atoms in the primitive cell, 30.72 Å³ per atom, 4.20 g/cm³", "Neighbours: K1 has 8 Se (4 at 3.39 and 4 at 3.65 Å). K2 has 8 Se (4 at 3.43 and 4 at 3.51 Å). Zn has 4 Se at 2.51 Å [ZnSe₄ tetrahedron, angles 101 to 114°]. Sn has 4 Se (2 at 2.50 and 2 at 2.58 Å) [SnSe₄ tetrahedron, angles 95 to 118°]. Se1 has 2 Sn at 2.58 Å (85° apart) and 2 K at 3.43 Å. Se2 has 1 Sn at 2.50 Å, 1 Zn at 2.51 Å (Sn–Se–Zn 79°) and 3 K (1 at 3.39, 1 at 3.51 and 1 at 3.65 Å). The shortest Zn–Sn distance is 3.18 Å, Sn–Sn 3.48 Å and K–K 4.00 Å.", "Formation energy: −0.893 eV per atom, from bcc K (space group Im-3m), hcp Zn (space group P6_3/mmc), grey Sn (space group Fd-3m) and trigonal Se (space group P3_121).", "Magnetism: no moments.", "r²SCAN had relaxed the crystal to 30.78 Å³ per atom.", "Band gap (r²SCANh): 2.58 eV, indirect, from a point near k = (0.25, 0.25, 0) to Γ. At their nearest, the two edges' k-points lie 0.27 Å⁻¹ apart. The least direct gap is 2.63 eV, at Γ. On this structure r²SCAN's gap is 1.99 eV, and its least direct gap is 2.03 eV. Here k is in the reciprocal axes of the conventional cell."]}, "run_times": {"this_calculation": ["The learned potential PET-MAD, first guess at the structure, which DFT may not use (44 atoms): 12 s on 4 vCPUs (Intel Xeon).", "r²SCAN single point, 3 runs (44 atoms): from 32 s to 45 s (both of those: 32 k-points) on 16 vCPUs (Intel Xeon), summing to 1.9 min.", "r²SCAN single point (44 atoms, 4 k-points): 22 s on 4 vCPUs (AMD EPYC).", "r²SCAN relaxation (44 atoms, 8 k-points, 5 steps): 51 s on 16 vCPUs (Intel Xeon).", "r²SCANh relaxation (44 atoms, 4 k-points, 5 steps): 82 s on 32 vCPUs (AMD EPYC).", "r²SCAN single point with band energies, 2 runs (44 atoms, 8 k-points): 59 s (bands at 34 k-points) and 91 s (bands at 47 k-points) on 16 vCPUs (Intel Xeon).", "r²SCANh single point with band energies (44 atoms, 4 k-points, bands at 2 k-points): 90 s on 32 vCPUs (AMD EPYC).", "Together these used 3.0 vCPU-hours."]}}